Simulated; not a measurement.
{"formula": "Ca2UO5", "space_group": "P2_1/c", "property": "spin–orbit splittings at the band edges", "method": {"name": "r²SCAN with spin–orbit coupling", "program": "dft", "known_error": "In our tests on 11 semiconductors with no atom heavier than tellurium, r²SCAN's split-off energies were typically 5% under the measured ones (in Carrier and Wei, arXiv:cond-mat/0403409), while its gaps are usually too narrow, and its spin splittings have had only one test against measurement (Sakano et al., arXiv:1205.3005)."}, "notes": ["The bands, and so the gap, were made self-consistent with spin–orbit coupling, with no atom moved.", "The crystal has an inversion, which with time reversal keeps every level twofold, so no band's spins are split.", "Coordinates of k are in the reciprocal axes of the conventional cell.", "The remaining notes are on the crystal's structure and ground state.", "Where empty 5f levels set the gap, that in r²SCAN can be far narrower than a hybrid functional's, and we haven't tested it against measurement.", "With spin–orbit coupling a gap in r²SCAN is usually too narrow, so it needn't be nearer the real one than the gap without."], "structure": {"cell": {"a": 7.895, "b": 5.453, "c": 11.4, "beta": 108.18}, "sites": [["Ca", "4e", 0.1531, 0.007, 0.3617], ["Ca", "4e", 0.3465, 0.5594, 0.182], ["U", "2a", 0, 0, 0], ["U", "2b", 0.5, 0, 0], ["O", "4e", 0.0531, 0.6715, 0.6733], ["O", "4e", 0.1174, 0.1929, 0.5706], ["O", "4e", 0.2497, 0.6836, 0.5032], ["O", "4e", 0.3788, 0.219, 0.8561], ["O", "4e", 0.4826, 0.7445, 0.8679]], "relaxed_in": "r²SCAN", "starting_structure": "a calculated one from the Materials Project"}, "values": {"r²SCAN_gap_without_the_coupling_eV": 2.37, "r²SCAN_gap_with_the_coupling_eV": 2.12, "valence_top_at": "Γ", "conduction_bottom_at": "zone-boundary point k = (0, 0.5, 0.5)", "valence_spin_splitting_meV": 0, "valence_spin_splitting_coefficient_α_eV_Å": 0, "conduction_spin_splitting_meV": 0, "conduction_spin_splitting_coefficient_α_eV_Å": 0}, "ground_state": {"method": "r²SCAN", "program": "dft", "energy_above_hull_meV_per_atom": 26, "magnetic_order": "none"}, "notes_on_the_results": {"notes": ["Without the coupling, neither edge is a threefold level that lies clear of the other bands, so no split-off energy is given."]}, "run_times": {"this_property": ["r²SCAN+SOC single point with band energies (32 atoms, 24 k-points, with a search for the band edges): 21 min on 16 vCPUs (AMD EPYC)."]}}